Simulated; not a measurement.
{"formula": "Bi3InTe6", "space_group": "R3m", "property": "surface energy and band edges", "of": {"face": "(0 0 0 1)", "terminations": ["Te, with In at 1.45 Å beneath it as cut", "Te, with Bi at 1.73 Å, Te at 3.80 Å, Bi at 5.84 Å, Te at 7.58 Å and Te at 10.53 Å beneath it as cut"]}, "method": {"name": "r²SCAN+rVV10 on a slab", "program": "dft"}, "notes": ["The cut breaks no bond between nearest neighbours.", "The slab's two sides differ, so its energy and stress are their means, and any pair of numbers is in the order of the terminations.", "The slab is bare and stoichiometric. A learned potential (PET-OMat) chose its cut.", "The values leave out spin–orbit coupling.", "The remaining notes are on the crystal's structure and ground state.", "Without spin–orbit coupling, the gap in r²SCAN+rVV10 of a compound of Pb, Bi or Po can be far wider than the real one, as it is in PbTe and Bi₂Te₃.", "With spin–orbit coupling a gap in r²SCAN+rVV10 is usually too narrow, so it needn't be nearer the real one than the gap without."], "caution": "Some of these results are doubtful; see the notes after them.", "values": {"mean_surface_energy_J_per_m2": null, "ionisation_energy_eV": null, "electron_affinity_eV": null}, "structure": {"cell": {"a": 4.355, "c": 62.169}, "sites": [["Bi", "3a", 0, 0, 0], ["Bi", "3a", 0, 0, 0.1032], ["Bi", "3a", 0, 0, 0.5028], ["In", "3a", 0, 0, 0.6027], ["Te", "3a", 0, 0, 0.1972], ["Te", "3a", 0, 0, 0.3001], ["Te", "3a", 0, 0, 0.4086], ["Te", "3a", 0, 0, 0.6944], ["Te", "3a", 0, 0, 0.8028], ["Te", "3a", 0, 0, 0.9127]], "relaxed_in": "r²SCAN+rVV10", "starting_structure": "a calculated one, made by putting other elements into a structure from the Materials Project or the Crystallography Open Database and relaxing it with the learned potential PET-OMat", "slab": {"atoms": 20, "thickness_A": 41.4, "surface_cell": {"a": 4.36, "b": 4.36, "gamma": 120.0}}}, "ground_state": {"method": "r²SCAN+rVV10", "program": "dft", "energy_above_hull_meV_per_atom": 11, "magnetic_order": "none"}, "notes_on_the_results": {"notes": ["As cut, the slab seems to have an electric field inside, from a polar cut or from charge that passes between its sides, and it wasn't relaxed. Another termination of this face needn't have one. Such a field tilts a slab's levels, and makes its energy depend on its thickness. So its figures are unreliable, and none is given as a value."], "on_the_method": {"known_error": "None applies, since it gives no value."}}, "run_times": {"this_property": ["The learned potential PET-OMat, first guess at the structure, which DFT may not use (10 atoms): 15 s on 4 vCPUs (AMD EPYC).", "The learned potential PET-OMat, screening and relaxations of candidate slabs (at most 128 atoms, 14 faces): 4.7 min on 16 vCPUs (Intel Xeon).", "r²SCAN+rVV10 single point, 2 runs (20 atoms, 49 k-points, cell with vacuum): 14 to 22 s each on 16 vCPUs (AMD EPYC).", "r²SCAN+rVV10 single point (10 atoms, 98 k-points): 31 s on 4 vCPUs (AMD EPYC).", "r²SCAN+rVV10 single point with band energies, 2 runs (10 atoms, bands at 1 k-point): 14 s (49 k-points) and 16 s (64 k-points) on 4 vCPUs (AMD EPYC).", "HSE06 single point with band energies, 2 runs (10 atoms, 49 k-points): 39 s (bands at 3 k-points) and 61 s (bands at 7 k-points) on 16 vCPUs (AMD EPYC).", "Together these used 1.9 vCPU-hours.", "These runs were for 2 cuts of its faces together."]}}